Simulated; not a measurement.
{"formula": "CrAuAl2", "space_group": "P4/mmm", "property": "magnetic ground state among collinear orders", "method": {"name": "r²SCAN", "program": "dft", "known_error": "On metals of V to Ni other than oxides and halides in our tests, it told rightly whether a magnet has a net moment or is an antiferromagnet in 82 of 96, made strong magnets' net moments 14% too large on average, and gave moments to 13 of 22 that have no magnetic order. Its competing phases and elements may have used any of our builds. Put on one zero, their energies agreed within 0.13 meV per atom in nine of ten, but about one magnetic run in fifty ended in another state."}, "notes": ["The moments are spins alone, and a site's is that within a sphere whose radius is about 0.4 of its atom's shortest bond.", "The values with spin–orbit coupling rest on a further run, with no atom moved and the spins started along c. All the others leave it out.", "r²SCAN puts the magnetic metals Cr, Fe and Co too low in energy beside many of their compounds, so one that has been made can seem unstable, most of all where that element is among its competing phases.", "Plain r²SCAN's moments in the antiferromagnetic metals that we tested were about right where the measured ones are large, but 1 to 2 μB too high where those are about 2 μB or less. Plain r²SCAN also gives moments, small or large, to many metals that have no magnetic order."], "caution": "Some of these results are doubtful; see the notes after them.", "values": {"magnetic_order": "antiferromagnetic", "kind_of_order_is_decided_in_this_method": true, "net_moment_μB_per_formula_unit": 0.0, "site_moments_μB": {"Cr": [3.01, -3.01], "Au": [0.04, -0.04, 0.0], "Al": [0.08, -0.08, 0.0]}, "with_spin_orbit": {"sizes_of_spin_moments_μB": {"Cr": 3.0}}, "without_it_on_the_same_k_points": {"sizes_of_spin_moments_μB": {"Cr": 3.01}}, "list_of_orders": [{"order": "the ground state's order (spins opposed in none of the Cr–Cr pairs at 3.78 Å and 1/4 at 3.98 Å)", "energy_meV_per_magnetic_atom": -26}, {"order": "spins opposed in none of the Cr–Cr pairs at 3.78 Å and half at 3.98 Å", "energy_meV_per_magnetic_atom": -9.8}, {"order": "parallel spins", "energy_meV_per_magnetic_atom": 0}, {"order": "spins opposed in all of the Cr–Cr pairs at 3.78 Å and half at 3.98 Å", "energy_meV_per_magnetic_atom": 9.4}]}, "structure": {"cell": {"a": 3.984, "c": 3.79}, "sites": [["Cr", "1a", 0, 0, 0], ["Au", "1c", 0.5, 0.5, 0], ["Al", "2e", 0, 0.5, 0.5]], "relaxed_in": "r²SCAN", "starting_structure": "a calculated one from the Alexandria database"}, "ground_state": {"method": "r²SCAN", "program": "dft", "energy_above_hull_meV_per_atom": 76}, "notes_on_the_results": {"notes": ["By their coarse meshes of k-points, the list's energies can be several meV off.", "Spins are parallel out to 3.79 Å, and opposed in 1/4 of the Cr–Cr pairs at 3.98 Å and in 1/4 at 5.50 Å. The spins form (100) layers 4.0 Å apart, two up and two down.", "This is the lowest state found from eight collinear starts. The list's distances and energies, per Cr, are from rougher runs with fewer k-points, on the structure relaxed from parallel spins. With the two compared states relaxed and with the full k-points, this state lies 15.6 meV per Cr below parallel spins. The list leaves out further states, from +48 up."]}}